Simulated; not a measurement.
{"formula": "C12H17N3O2S", "space_group": "P-1", "property": "Bader charges", "method": {"name": "r²SCAN+rVV10, with Bader's analysis of the density", "program": "our DFT code", "known_error": "In our tests on over 100 crystals, our DFT code's and VASP's mean charges of an element differed by 0.01 e in the median, and by about 0.3 e at most, in perchlorates, where our DFT code's match a calculation with all the electrons."}, "notes": ["Sites are numbered by element in the order of the structure's list, and are given only where an element's atoms differ by 0.05 e or more.", "A Bader charge is not an oxidation state: in a salt it's usually smaller, and in an alloy it also counts how the atoms share the space.", "Our own script averages the atoms' charges, and gives any maximum of the density on a bond between two like atoms of a non-metal or metalloid to those atoms.", "The remaining notes are on the crystal's structure and ground state.", "In a crystal of molecules, the gap in r²SCAN+rVV10 was typically 35 to 45% narrower than by G₀W₀ in our tests."], "structure": {"cell": {"a": 4.838, "b": 10.274, "c": 12.988, "alpha": 85.46, "beta": 83.89, "gamma": 83.35}, "sites": [["C", "2i", 0.0506, 0.4795, 0.3168], ["C", "2i", 0.0266, 0.6659, 0.0521], ["C", "2i", 0.0426, 0.8454, 0.9094], ["C", "2i", 0.0882, 0.8281, 0.6305], ["C", "2i", 0.1035, 0.6969, 0.9367], ["C", "2i", 0.118, 0.8793, 0.7969], ["C", "2i", 0.2199, 0.3792, 0.383], ["C", "2i", 0.3017, 0.3457, 0.6804], ["C", "2i", 0.3081, 0.969, 0.7624], ["C", "2i", 0.399, 0.9868, 0.6537], ["C", "2i", 0.408, 0.6478, 0.9066], ["C", "2i", 0.4295, 0.0413, 0.8303], ["H", "2i", -0.0281, 0.6477, 0.8921], ["H", "2i", 0.0404, 0.5679, 0.7424], ["H", "2i", 0.0618, 0.5602, 0.0714], ["H", "2i", 0.1807, 0.1253, 0.0717], ["H", "2i", 0.1558, 0.715, 0.0977], ["H", "2i", 0.194, 0.5468, 0.2763], ["H", "2i", 0.1917, 0.3007, 0.9244], ["H", "2i", 0.1564, 0.8998, 0.9569], ["H", "2i", 0.1604, 0.2714, 0.7081], ["H", "2i", 0.3165, 0.4266, 0.4401], ["H", "2i", 0.3827, 0.3245, 0.3341], ["H", "2i", 0.335, 0.9222, 0.5117], ["H", "2i", 0.378, 0.3819, 0.7484], ["H", "2i", 0.4772, 0.3009, 0.6311], ["H", "2i", 0.4432, 0.541, 0.9189], ["H", "2i", 0.4758, 0.6746, 0.8255], ["H", "2i", 0.4584, 0.3096, 0.0455], ["O", "2i", 0.163, 0.4499, 0.6207], ["O", "2i", 0.421, 0.9421, 0.3844], ["N", "2i", 0.0054, 0.8111, 0.7298], ["N", "2i", 0.2736, 0.913, 0.5916], ["N", "2i", 0.4684, 0.8979, 0.1156], ["S", "2i", -0.0194, 0.7369, 0.5375]], "relaxed_in": "r²SCAN+rVV10", "starting_structure": "a measured one from the Crystallography Open Database"}, "values": {"mean_charges_e": {"C": 0.42, "H": 0.06, "O": -1.19, "N": -1.31, "S": 0.21}, "charges_of_unlike_sites_e": {"C1": 0.54, "C2": -0.03, "C3": 0.01, "C4": 1.03, "C5": 0.08, "C6": 0.57, "C7": -0.09, "C8": 0.48, "C9": 0.09, "C10": 1.45, "C11": -0.03, "C12": 0.94, "H1": 0.0, "H2": 0.04, "H3": 0.0, "H4": 0.07, "H5": 0.03, "H6": 0.03, "H7": 0.02, "H8": 0.05, "H9": 0.02, "H10": 0.11, "H11": 0.06, "H12": 0.55, "H13": 0.01, "H14": 0.06, "H15": 0.01, "H16": -0.01, "H17": 0.02, "O1": -1.13, "O2": -1.24, "N1": -1.29, "N2": -1.36, "N3": -1.27}, "mean_basin_volumes_Å3": {"C": 8.3, "H": 6.2, "O": 15.7, "N": 16.8, "S": 26.0}}, "ground_state": {"method": "r²SCAN+rVV10", "program": "our DFT code", "energy_above_hull_meV_per_atom": 190, "magnetic_order": "none"}, "notes_on_the_results": {"notes": ["The remaining notes are on the crystal's structure and ground state.", "Its volume ends 9% smaller than in the measured structure from which it began. The calculation leaves out thermal and zero-point expansion."]}, "run_times": {"this_property": ["Our DFT code, r²SCAN+rVV10 single point with Bader charges (70 atoms, 64 k-points): 66 s on 16 vCPUs (Intel Xeon)."]}}